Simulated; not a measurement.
{"formula": "Na4Ra3P4", "space_group": "Immm", "property": "refractive index and optical absorption", "method": {"name": "r²SCAN+rVV10 by independent particles, moved to HSE06's gap, without excitons, local fields, phonons or spin–orbit coupling", "program": "dft", "known_error": "In our tests on 54 crystals with direct gaps over 1.2 eV, it missed the refractive index measured below the gap by 3% on average, while Abbe numbers were about a quarter too high, and absorption near the edge was often only half the measured."}, "notes": ["Local fields, which are strong in a molecule or a molecular ion, would lower the index most along its bonds, and can halve the birefringence.", "Coordinates of k are in the reciprocal axes of the conventional cell.", "The remaining notes are on the crystal's structure and ground state.", "Nearly all the compounds of Ra from which the hull is built are copies of like elements' compounds, so a missing competing phase is likelier than usual."], "caution": "Some of these results are doubtful; see the notes after them.", "values": {"refractive_index_at_long_wavelengths": 2.71, "electronic_permittivity": 7.35, "refractive_index_at_589_nm": 3.05, "refractive_index_at_589_nm_by_polarisation": {"along a": 3.02, "along b": 3.15, "along c": 2.97}, "birefringence_at_long_wavelengths": 0.133, "birefringence_at_589_nm": 0.183, "abbe_number": null, "onset_of_direct_absorption_at_1_per_μm_eV": 1.59, "onset_above_band_gap_eV": 0.62, "onset_of_direct_absorption_at_10_per_μm_eV": 2.72, "direct_absorption_at_589_nm_per_μm": 3.5, "efficiency_of_an_ideal_solar_cell_0.5_μm_thick_by_direct_absorption_percent": 20.4}, "structure": {"cell": {"a": 4.907, "b": 7.493, "c": 16.217}, "sites": [["Na", "8l", 0, 0.3001, 0.3242], ["Ra", "2a", 0, 0, 0], ["Ra", "4j", 0.5, 0, 0.3722], ["P", "4h", 0, 0.1529, 0.5], ["P", "4i", 0, 0, 0.2086]], "relaxed_in": "r²SCAN+rVV10", "starting_structure": "a guess, made by putting other elements into another crystal's structure, with its cell estimated from like compounds, by learned potentials and a fit to DFT's volumes"}, "ground_state": {"method": "r²SCAN+rVV10", "program": "dft", "energy_above_hull_meV_per_atom": 0, "magnetic_order": "none"}, "notes_on_the_results": {"notes": ["Every transition is moved up by 0.42 eV, which makes the least direct gap 1.10 eV, as in HSE06. The band gap in HSE06 is 0.97 eV, and without phonons nothing is absorbed between the two.", "The transition across r²SCAN+rVV10's least direct gap, at a point near k = (0, 0.48, 0), is weak: its Kane energy 2|p|²/m is 0.15 eV, as a mean over polarisations (0.23 along a, 0.00 along b and 0.22 along c). That is summed over the 2 transitions within about 0.03 eV of the lowest. The first transition at that point whose mean Kane energy is 1 eV or more lies 1.78 eV higher.", "Direct absorption that is under 1 per μm, but can still matter in a thick piece, begins at the least direct gap of 1.10 eV.", "Some polarisation reaches 1 per μm at 1.15 eV, and at 1.61 eV all of them do, a spread of 0.46 eV. By axis, it is first reached at 1.15 eV along a, 1.61 eV along b and 1.16 eV along c. In between, the strongest absorption falls back to 1.1 per μm, at 1.54 eV.", "Up to 8 eV, the mean ε₂, smoothed by 0.1 eV, has a peak of 12 at 4.0 eV.", "Light of 589 nm lies above the direct gap, so the index there is the real part of a complex one, which we haven't tested and which can change fast with the wavelength. The mean index rises by 0.2143 from 656 to 486 nm, for an Abbe number of 9.6, which doesn't count, since the crystal absorbs at or near those wavelengths.", "Sunlight (AM1.5G) offers 50.0 mA/cm² above the band gap of 0.97 eV, of which a film 500 nm thick on a mirror, with no reflection at its front, absorbs 33.2 by direct transitions. With only the radiative loss of a perfect absorber with that gap, a film's efficiency would be 20.4%.", "Spin–orbit coupling, which is left out, narrows the least direct gap by 0.05 eV, and may move the onsets by as much.", "The onsets share the error of HSE06's gap. In our tests on 27 semiconductors to which it gave under 1 eV, HSE06 missed the measured gap by 0.2 eV on average.", "The remaining notes are on the crystal's structure and ground state.", "At its size, the gap in r²SCAN+rVV10 is typically 20 to 40% too narrow, by our tests, and can be under half the real one."]}, "run_times": {"this_property": ["HSE06 single point with band energies (11 atoms, 48 k-points, bands at 4 k-points): 36 s on 32 vCPUs (Intel Xeon).", "r²SCAN+rVV10 single point with independent-particle optics, 2 runs (11 atoms, 135 k-points): 81 s (1 k-point for the optics, 33 empty bands) and 18 min (69 empty bands, k·p interpolation between the k-points) on 4 vCPUs (Intel Xeon).", "Together these used 95 vCPU-minutes."]}}